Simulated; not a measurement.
{"formula": "TiTc4Al", "space_group": "Cmmm", "property": "optical response and colour of a metal", "method": {"name": "r²SCAN", "program": "dft", "known_error": "In our tests on 21 metals, its reflectance near 633 nm missed the measured one by 4 percentage points in the median, but by 19 to 28 in copper, TiN and AuAl₂, and in an earlier test by 38 in VN."}, "notes": ["The spectrum is that of independent particles, without local fields or spin–orbit coupling. The free electrons' damping isn't calculated, but taken as 0.1 eV. The transitions between bands are smeared by 0.1 eV, and their lifetimes, which would smooth peaks and dips, are left out.", "A reflectance is a flat surface's at normal incidence, and the colour is that of its mirror reflection in daylight. They and ε are means over polarisations. The film is free-standing and has that mean ε, and the sunlight is AM1.5G. The sphere is far smaller than the wavelength, and a value for a range is a mean over photon energy.", "The lowest plasmon is taken as the first energy at which ε₁ rises through zero with an ε₂ under 2, or under 5 if that zero is sharp."], "structure": {"cell": {"a": 4.245, "b": 9.496, "c": 4.246}, "sites": [["Ti", "2a", 0, 0, 0], ["Tc", "4i", 0, 0.33, 0], ["Tc", "4j", 0, 0.1702, 0.5], ["Al", "2c", 0.5, 0, 0.5]], "relaxed_in": "r²SCAN", "starting_structure": "a calculated one from the Alexandria database"}, "values": {"unscreened_plasma_energy_of_free_electrons_eV": 3.43, "least_unscreened_plasma_energy_over_polarisations_eV": 3.27, "polarisation_of_plasmon_and_onset": "none, as they are those of the mean ε", "lowest_plasmon_eV": null, "interband_onset_eV": null, "reflectance_percent": {"450 nm": 64, "550 nm": 59, "633 nm": 59, "650 nm": 59}, "permittivity_at_633_nm": {"ε1": 22, "ε2": 38}, "interband_ε2": {"0.5 eV": 48, "0.75 eV": 38, "1 eV": 35, "1.25 eV": 30, "1.5 eV": 30, "2 eV": 38, "3 eV": 38, "5 eV": 13}, "colour_CIELAB": {"L*": 82, "a*": 1, "b*": -4, "C*": 4}, "sunlight_absorbed_by_an_opaque_piece_percent": 41, "daylight_through_a_10_nm_film_percent": 10, "width_of_hyperbolic_range_eV": 0.0, "absorption_of_a_small_sphere_in_water_um2_per_um3": {"400 to 700 nm": 5.4, "700 to 1350 nm": 2.7}, "mean_interband_ε2_from_800_to_2500_nm": 35}, "ground_state": {"method": "r²SCAN", "program": "dft", "energy_above_hull_meV_per_atom": 0, "magnetic_order": "none"}, "notes_on_the_results": {"notes": ["The free electrons' plasma energy is 3.43 eV (3.5 along a, 3.3 along b and 3.5 along c). The mean ε₁ first rises through zero at 0.48 eV, but with an ε₂ of 58 that is too damped to count as a plasmon. The mean ε has no plasmon up to 24 eV.", "Up to 8 eV, the mean ε₂ of the transitions between bands has a local peak of 44 at 2.6 eV. It is already over 1 at 0.3 eV, the lowest energy that is looked at, so no onset is given.", "At 633 nm, depending on the polarisation, it reflects 62% along a, 55% along b and 60% along c, a contrast of 7 points.", "The absorption of a small sphere of it in water has no strong, clear peak between 0.5 and 5 eV, but rises to 34 μm² per μm³ by 5 eV. The sphere's plasmon needs ε₁ near −3.5 and a small ε₂.", "From 2.61 eV to 3.55 eV, ε₁ is negative for one polarisation and positive for another, and that is the widest of several such stretches. But to count as hyperbolic it has to be larger in size than ε₂ in both, and no such range is 0.05 eV wide. Within that stretch it comes nearest at 2.91 eV, where ε is −9.9 + 41i along a, 10 + 40i along b and −3.3 + 42i along c."]}, "run_times": {"this_property": ["r²SCAN single point with independent-particle optics (6 atoms, 720 k-points, 360-point k-mesh for the optics, 91 bands, k·p interpolation between the k-points): 24 s on 4 vCPUs (AMD EPYC)."]}}